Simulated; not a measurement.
{"formula": "Ba2MgAu4In3", "space_group": "P-4m2", "property": "relaxed structure and formation energy", "method": {"name": "r²SCAN", "program": "dft", "known_error": "On alloys and other crystals with few anions or none in our tests, it missed measured formation enthalpies by 0.05 eV per atom and volumes by 1.5% on average. Its competing phases and elements may have used any of our builds. Put on one zero, their energies agreed within 0.13 meV per atom in nine of ten, but about one magnetic run in fifty ended in another state."}, "notes": ["A learned potential took the relaxation's first steps, and DFT finished it. No distortion of lower symmetry was looked for, except any that an order of spins or orbitals brings, so the crystal may be unstable against one.", "The values with spin–orbit coupling rest on a further run, with no atom moved. All the others leave it out.", "The hull is built from a list of measured and predicted phases of these elements, in the same method. Most of those were relaxed by a learned potential and then loosely by DFT, which in a few left the potential's cell as it was.", "In our tests the cohesive energies of 22 transition metals missed by 0.4 eV per atom on average, and a compound carries its elements' errors in proportion.", "The states at the Fermi level are averaged over about 0.1 eV.", "A label such as Au1 counts that element's sites, in the structure's order.", "The formation energy is relative to bcc Ba, hcp Mg, fcc Au and tetragonal In.", "Our list of phases has no other structure of this formula, so none was compared."], "structure": {"cell": {"a": 4.929, "c": 10.785}, "sites": [["Ba", "2g", 0, 0.5, 0.2587], ["Mg", "1a", 0, 0, 0], ["Au", "1c", 0.5, 0.5, 0.5], ["Au", "1d", 0, 0, 0.5], ["Au", "2g", 0, 0.5, 0.8785], ["In", "1b", 0.5, 0.5, 0], ["In", "2g", 0, 0.5, 0.6228]], "relaxed_in": "r²SCAN", "before_relaxation": {"source": "a calculated one from the Alexandria database", "space_group": "P-4m2", "cell": {"a": 4.915, "c": 11.177}, "sites": [["Ba", "2g", 0, 0.5, 0.2598], ["Mg", "1a", 0, 0, 0], ["Au", "1c", 0.5, 0.5, 0.5], ["Au", "1d", 0, 0, 0.5], ["Au", "2g", 0, 0.5, 0.8745], ["In", "1b", 0.5, 0.5, 0], ["In", "2g", 0, 0.5, 0.6236]]}}, "values": {"formation_energy_eV_per_atom": -0.644, "energy_above_hull_meV_per_atom": 31, "cohesive_energy_eV_per_atom": 3.31, "band_gap_eV": 0.0, "states_at_fermi_level_per_eV_per_atom": 0.67, "unenhanced_sommerfeld_coefficient_mJ_per_K2_per_mol_of_atoms": 1.59, "density_g_per_cm3": 9.07, "volume_Å3_per_atom": 26.2, "magnetic_order": "none", "formation_energy_with_spin_orbit_eV_per_atom": -0.652, "band_gap_with_spin_orbit_eV": 0.0, "states_at_fermi_level_with_spin_orbit_per_eV_per_atom": 0.66, "dimensions_of_bonding": 3, "is_polar": false, "nearest_neighbours_Å": {"Au–In": 2.76, "Mg–Au": 2.79, "Ba–Au": 3.58}, "neighbours": {"Ba": "8 Au (4 at 3.58 and 4 at 3.79 Å), 7 In (4 at 3.71, 2 at 3.72 and 1 at 3.93 Å) and 2 Mg at 3.72 Å", "Mg": "4 Au at 2.79 Å, 4 In at 3.49 Å and 4 Ba at 3.72 Å", "Au1 and Au2": "4 In at 2.80 Å, 4 Au at 3.49 Å and 4 Ba at 3.58 Å", "Au3": "3 In (1 at 2.76 and 2 at 2.79 Å), 2 Mg at 2.79 Å and 4 Ba at 3.79 Å", "In1": "4 Au at 2.79 Å, 4 Mg at 3.49 Å and 4 Ba at 3.72 Å", "In2": "5 Au (1 at 2.76 and 4 at 2.80 Å) and 5 Ba (4 at 3.71 and 1 at 3.93 Å)"}, "lowest_mixture_of_other_formulas": [{"formula": "BaAuIn3", "space_group": "I4mm", "share_of_atoms": 0.5, "formation_energy_eV_per_atom": -0.616, "structure_is_by_analogy": true}, {"formula": "BaAu2", "space_group": "P6/mmm", "share_of_atoms": 0.3, "formation_energy_eV_per_atom": -0.816, "structure_is_from": "the Materials Project"}, {"formula": "MgAu", "space_group": "Pm-3m", "share_of_atoms": 0.2, "formation_energy_eV_per_atom": -0.61, "structure_is_from": "the Materials Project"}], "energy_above_that_mixture_meV_per_atom": 31}, "notes_on_the_results": {"notes": ["No lower state came from starting with parallel spins."]}, "run_times": {"relaxation_and_ground_state": ["The learned potential PET-MAD, first guess at the structure, which DFT may not use (10 atoms): 13 s on 4 vCPUs (AMD EPYC).", "r²SCAN single point, 5 runs (10 atoms): from 15 s (128 k-points, light settings) to 34 s (384 k-points) on 4 vCPUs (AMD EPYC), summing to 2.1 min.", "r²SCAN relaxation (10 atoms, 144 k-points, 6 steps): 15 s on 16 vCPUs (AMD EPYC).", "r²SCAN single point with band energies (10 atoms, 192 k-points, bands at 104 k-points): 24 s on 16 vCPUs (AMD EPYC).", "r²SCAN single point with density of states (10 atoms, 72 k-points, 576-point k-mesh for the density of states): 39 s on 4 vCPUs (AMD EPYC).", "r²SCAN+SOC single point with density of states (10 atoms, 72 k-points, 576-point k-mesh for the density of states): 40 s on 16 vCPUs (AMD EPYC).", "Together these used 33 vCPU-minutes."]}}